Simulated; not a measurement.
{"formula": "Ba2CoSbO6", "space_group": "I4/mmm", "property": "orbital make-up of the electronic states", "method": {"name": "r²SCAN+U (U = 2.3 eV on Co), with Löwdin's projections of the states", "program": "our DFT code", "known_error": "In our tests on eleven compounds of Cr to Ni, VASP's U, which acts on other orbitals than our DFT code's, gave the d states 1 to 9 points more of the valence edge, in one made the lowest empty state another band's, and moved the d states' centre up by up to 0.4 eV and the anion's p down by up to 0.6 in the five where those were compared, while another choice of orbitals often changes a share by 10 to 60% of itself."}, "notes": ["Our DFT code projects the states on free atoms' orbitals, made orthogonal by Löwdin's method, and our own script averages over energy, so counts and shares are approximate.", "A shell's centre is the mean energy of the middle 80% of its filled states, over all its element's atoms, and its marks are the means around their 10% and 90% points. Its count includes its share of the bonds, so a formally empty shell has one too.", "What a shell has below the lowest energy that is counted, as in the 2s bands of N, O and F, is left out, so its count can be short.", "Energies are from the valence-band top, and states are counted down to −12 eV, or −17 for Ba 5p and Sb 5s. A shell may have gaps between its marks, so its centre is a mean and needn't be a level. Weight in a distant band can pull a mark far out, and the centre too.", "The U lowers the filled states of the shell that it acts on and raises the empty ones, so these figures depend on its size.", "The shares of the highest filled and the lowest empty state are means over any states that are degenerate with them. Those within 0.3 eV can differ, since a flatter band nearby can outweigh that state.", "The rest of the states lies in shells that aren't named, such as most elements' outer s, or in no orbital, as between the atoms. Most metals' empty p shells aren't projected on, so their neighbours' counts and shares take in part of that weight.", "The empty d shell of Ba is projected on for the shares, and not for the counts.", "The d shell of Ba is wide enough to take in part of the neighbours' states, so its weight in the filled states can be too high.", "These states are calculated without spin–orbit coupling, which would split Ba 5p and Sb 5p.", "The remaining notes are on the crystal's structure and ground state.", "In our tests on oxides, the gap in r²SCAN with a U missed measured ones by 0.5 eV on average, and was about as often too wide as too narrow.", "r²SCAN+U can choose the wrong magnetic order, or give one to a crystal that really has none."], "caution": "The crystal's structure or ground state is in some doubt; see the notes after the results.", "structure": {"cell": {"a": 5.831, "c": 7.86}, "sites": [["Ba", "4d", 0, 0.5, 0.25], ["Co", "2a", 0, 0, 0], ["Sb", "2b", 0, 0, 0.5], ["O", "4e", 0, 0, 0.2395], ["O", "8h", 0.2599, 0.2599, 0]], "relaxed_in": "r²SCAN+U (U = 2.3 eV on Co)", "starting_structure": "a calculated one from the Alexandria database"}, "values": {"filled_shells": {"Ba 5p": {"electrons_per_atom": 5.9, "centre_eV": -10.08, "lower_mark_eV": -10.4, "upper_mark_eV": -8.6}, "Co 3d": {"electrons_per_atom": 6.8, "centre_eV": -4.82, "lower_mark_eV": -6.7, "upper_mark_eV": -1.5}, "Sb 5s": {"electrons_per_atom": 0.7, "centre_eV": -7.96, "lower_mark_eV": -8.5, "upper_mark_eV": -5.2}, "Sb 5p": {"electrons_per_atom": 1.1, "centre_eV": -4.46, "lower_mark_eV": -6.7, "upper_mark_eV": -1.9}, "O 2p": {"electrons_per_atom": 5.2, "centre_eV": -1.91, "lower_mark_eV": -5.5, "upper_mark_eV": -0.4}}, "shares_within_0.3_eV_of_the_valence_band_top_percent": {"O 2p": 91, "Co 3d": 5, "Ba 5d": 2, "the rest": 2}, "shares_within_0.3_eV_of_the_conduction_band_bottom_percent": {"Co 3d": 79, "O 2p": 18, "Ba 5d": 1, "the rest": 1}, "shares_of_the_highest_filled_state_percent": {"O 2p": 98, "Ba 5d": 1, "the rest": 1}, "shares_of_the_lowest_empty_state_percent": {"Co 3d": 61, "O 2p": 15, "Sb 5s": 8, "Sb 5p": 3, "the rest": 14}}, "ground_state": {"method": "r²SCAN+U", "program": "our DFT code", "energy_above_hull_meV_per_atom": 10, "magnetic_order": "antiferromagnetic", "kind_of_order_is_decided_in_this_method": false}, "notes_on_the_results": {"notes": ["The highest energy at which Ba 5p holds most of the states is −9.68 eV, and the next band begins 0.85 eV above that.", "The remaining notes are on the crystal's structure and ground state.", "The crystal lies 10 meV per atom above another structure of this formula, one built by analogy with a form of Ba₂CoIrO₆, in space group C2/m.", "The electrons with a U may settle in several states, and this is the lowest that a search found in this cell."]}, "run_times": {"this_property": ["Our DFT code, r²SCAN+U single point with density of states, 2 runs (20 atoms, 100 k-points, 700-point k-mesh for the density of states, spin-polarised): 43 to 46 s each on 16 vCPUs (AMD EPYC).", "Of these, the runs added for the analysis of the shells (methods run: r²SCAN+U) used 11 vCPU-minutes.", "Of these, the runs added for the analysis of the band edges (methods run: r²SCAN+U) used 12 vCPU-minutes.", "A calculation may also rest on runs that weren't added for it."]}}